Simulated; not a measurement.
{"formula": "Cu2ZnIn2S5", "space_group": "Cm", "property": "piezoelectric response", "method": {"name": "r²SCAN, from the Berry phases and stresses of strained cells, the Born charges and the vibrations at Γ, at 0 K", "program": "dft", "known_error": "In our tests of r²SCAN on three crystals like wurtzite, d₃₃ was 2 to 20% from the measured one, and a soft crystal's coefficients, or those whose electrons' and atoms' parts largely cancel, can be much further off."}, "notes": ["The coefficients are the independent ones of one domain, in Voigt's notation, with x along a and y in the plane of a and b. e is for a held strain, and d for a free crystal. Both change sign in the inverted crystal.", "The remaining notes are on the crystal's structure and ground state.", "r²SCAN puts Cu's and Ag's filled d levels too high, so such a compound's gap is typically 0.6 to 1.1 eV too narrow, and can close."], "caution": "Some of these results are doubtful; see the notes after them.", "values": {"largest_longitudinal_e_C_per_m2": 0.27, "largest_longitudinal_d_pC_per_N": 3.5, "largest_shear_d_pC_per_N": 7.1, "size_of_hydrostatic_d_pC_per_N": 0.2, "largest_longitudinal_g_mV_m_per_N": 33.9, "largest_thickness_coupling_k2_percent": 0.6, "largest_shear_thickness_coupling_k2_percent": 1.9, "largest_clamped_film_e31f_C_per_m2": 0.28, "largest_harvesting_figure_GPa": 0.76, "e_C_per_m2": {"e11": -0.16, "e12": 0.05, "e13": 0.13, "e15": 0.2, "e24": -0.27, "e26": 0.08, "e31": 0.15, "e32": -0.14, "e33": 0.04, "e35": 0.08}, "d_pC_per_N": {"d11": -2.1, "d12": 0.5, "d13": 1.6, "d15": 5.1, "d24": -6.7, "d26": 2.3, "d31": 1.7, "d32": -1.7, "d33": 0.1, "d35": 2.1}, "elastic_constants_GPa": {"C11": 123, "C12": 40.2, "C13": 58.2, "C22": 124, "C23": 60.5, "C33": 102, "C44": 37.4, "C55": 35.9, "C66": 17.8, "C15": -3.3, "C25": -6.4, "C35": 11.3, "C46": -5.8}}, "structure": {"cell": {"a": 20.263, "b": 3.91, "c": 5.477, "beta": 105.68}, "sites": [["Cu", "2a", 0, 0, 0], ["Cu", "2a", 0.1998, 0, 0.2017], ["Zn", "2a", 0.4062, 0, 0.4154], ["In", "2a", 0.5965, 0, 0.6031], ["In", "2a", 0.8025, 0, 0.8183], ["S", "2a", 0.1005, 0, 0.3269], ["S", "2a", 0.3004, 0, 0.5311], ["S", "2a", 0.4963, 0, 0.7749], ["S", "2a", 0.7001, 0, 0.98], ["S", "2a", 0.9073, 0, 0.1755]], "relaxed_in": "r²SCAN", "starting_structure": "a calculated one from the Materials Project"}, "ground_state": {"method": "r²SCAN", "program": "dft", "energy_above_hull_meV_per_atom": 12, "magnetic_order": "none"}, "notes_on_the_results": {"notes": ["The longitudinal e is largest in size along (x, y, z) = (−0.15, 0.82, 0.56), at −0.27 C/m². Of that, +0.73 comes from the electrons with the atoms held, and −1.00 from the atoms' shifts.", "A plate's most nearly longitudinal thickness vibration has a coupling k² of up to 0.6%, with the plate's normal along (x, y, z) = (−0.93, 0.00, 0.37). Along it, the static permittivity with the cell held is 11.1, and the stiffness against stretching is 126 GPa. A shear thickness vibration's k² is up to 1.9%, with the normal along b. Its motion is along (x, y, z) = (−0.27, 0.00, 0.96), with an e of 0.28 C/m² in size and a stiffness at zero field of 39.0 GPa. The static permittivity along that normal is 11.7.", "In a film that its substrate holds in the plane, the transverse coefficient e₃₁,f, which is the charge on its faces for a stretch in the plane, is up to 0.28 C/m² in size, with the film's normal along (x, y, z) = (−0.17, 0.80, 0.58). With that normal, e₃₁,f is +0.28 C/m² for a stretch along (x, y, z) = (−0.44, −0.59, 0.68), against +0.22 for one across that. Of the +0.28, −0.64 comes from the electrons with the atoms held, and +0.92 from the atoms' shifts, to which the vibration at 236 cm⁻¹ (72% S and 22% Cu, by kinetic energy) gives +0.54. The harvesting figure e₃₁,f²/ε is up to 0.76 GPa, with the normal along (x, y, z) = (−0.17, 0.80, 0.58), where the film's relative permittivity is 11.4.", "In size, the largest longitudinal d is 3.5 pC/N, along (x, y, z) = (−0.16, 0.81, 0.56). The largest voltage coefficient g of a plate with electrodes on its faces, which is d over the free crystal's permittivity, both along its normal, is 33.9 mV m/N, along (x, y, z) = (−0.16, 0.80, 0.58). The largest shear coefficient of any cut is 7.1 pC/N in size, with the field along b, and the shear in a plane that contains the field. The hydrostatic coefficient, which is the polarisation that an equal pressure on all sides gives, is 0.2 pC/N in size.", "The electrons' and the atoms' parts largely cancel, so e and the figures that follow from it are rough."]}, "run_times": {"this_property": ["r²SCAN DFPT Γ-point phonons, permittivity and Born charges with their ground state (10 atoms, 192 k-points, further k-points of its own for the field's response): 1.8 min on 16 vCPUs (AMD EPYC).", "r²SCAN single point with Berry-phase polarisation, 5 runs (10 atoms, 1,296 k-points): 83 s to 4.4 min each on 16 vCPUs (AMD EPYC), summing to 15 min.", "r²SCAN single point with Berry-phase polarisation, 4 runs (10 atoms, 1,296 k-points): 20 to 37 s each on one H100 GPU, summing to 1.7 min.", "Together these used 4.5 vCPU-hours and 1.7 min of an H100."]}}